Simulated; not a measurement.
{"formula": "Ag2HgSiTe2Se2", "space_group": "C2", "property": "surface energy and band edges", "of": {"face": "(1 0 0)", "termination": "Ag, with Te at 1.45 Å beneath it as cut"}, "method": {"name": "r²SCAN+rVV10 on a slab, with HSE06 for the band edges that are marked so", "program": "dft", "known_error": "In our tests on ten faces, ionisation energies were on average 0.4 eV off in HSE06 and 0.8 in r²SCAN, and up to 1.1 and 1.7 too low (MgO), and seven faces' affinities 0.3 and 0.4 eV off on average, and up to 0.9 and 1.2; the surface energy is untested."}, "notes": ["The cut isn't flat, but goes round some atoms.", "The cut breaks 5.5 Ag–Se (2.65 Å) and 5.5 Ag–Te (2.76 Å) bonds per nm², for the two new faces together.", "The slab is bare and stoichiometric. A learned potential (PET-OMat) chose its cut and starting positions, from which r²SCAN+rVV10 relaxed it, with its middle held. A reconstruction may have been missed.", "The remaining notes are on the crystal's structure and ground state.", "r²SCAN+rVV10 puts Cu's and Ag's filled d levels too high, so such a compound's gap is typically 0.6 to 1.1 eV too narrow, and can close.", "With spin–orbit coupling a gap in r²SCAN+rVV10 is usually too narrow, so it needn't be nearer the real one than the gap without."], "caution": "Some of these results are doubtful; see the notes after them.", "values": {"surface_energy_J_per_m2": 0.34, "ionisation_energy_eV": 4.95, "electron_affinity_eV": 4.37, "ionisation_energy_hse06_eV": 5.19, "electron_affinity_hse06_eV": 4.18, "gap_at_face_eV": 0.58, "tensile_surface_stress_averaged_over_directions_N_per_m": 0.2, "outer_atoms_move_out_from_slab_middle_A": {"Ag": -1.31}}, "structure": {"cell": {"a": 13.377, "b": 6.056, "c": 6.024, "beta": 115.11}, "sites": [["Ag", "4c", 0.2454, 0, 0.292], ["Hg", "2a", 0, 0.609, 0], ["Si", "2b", 0, 0.0854, 0.5], ["Te", "4c", 0.1346, 0.8299, 0.8264], ["Se", "4c", 0.1062, 0.2772, 0.3553]], "relaxed_in": "r²SCAN+rVV10", "starting_structure": "a calculated one from the Open Quantum Materials Database", "slab": {"atoms": 32, "thickness_A": 24.2, "surface_cell": {"a": 6.02, "b": 6.06, "gamma": 90.0}}}, "ground_state": {"method": "r²SCAN+rVV10", "program": "dft", "energy_above_hull_meV_per_atom": 67, "magnetic_order": "none"}, "notes_on_the_results": {"notes": ["Relaxing moves Ag atoms by up to 1.3 Å, so the values are of a face that has rearranged, and may no longer end as it was cut.", "The values leave out spin–orbit coupling, which takes the crystal's gap from 0.58 to 0.46 eV, and can move both band edges.", "Another cut of this face gives 0.33 J/m²."]}, "run_times": {"this_property": ["The learned potential PET-OMat, first guess at the structure, which DFT may not use (8 atoms): 9 s on 4 vCPUs (AMD EPYC).", "The learned potential PET-OMat, screening and relaxations of candidate slabs, 3 runs (at most 128 atoms): from 78 s (1 face) to 6.8 min (15 faces) on 16 vCPUs (AMD EPYC), summing to 11 min.", "r²SCAN+rVV10 relaxation in a fixed cell, 9 runs (cell with vacuum): from 46 s (24 atoms, 16 k-points, 7 steps) to 2.5 min (64 atoms, 6 k-points, 9 steps) on 16 vCPUs (AMD EPYC), summing to 13 min.", "r²SCAN+rVV10 single point, 23 runs: from 21 s (24 atoms, 25 k-points, cell with vacuum) to 5.6 min (64 atoms, 40 k-points, cell with vacuum) on 16 vCPUs (AMD EPYC), summing to 34 min.", "r²SCAN+rVV10 single point, 3 runs: from 31 s (24 atoms, 9 k-points, cell with vacuum) to 41 s (8 atoms, 150 k-points) on 4 vCPUs (AMD EPYC), summing to 1.7 min.", "r²SCAN+rVV10 single point with band energies, 4 runs (cell with vacuum): from 51 s (32 atoms, 25 k-points, bands at 16 k-points) to 3.4 min (64 atoms, 12 k-points, bands at 17 k-points) on 16 vCPUs (AMD EPYC), summing to 8.5 min.", "r²SCAN+rVV10 single point with band energies, 2 runs (8 atoms, bands at 1 k-point): 19 s (75 k-points) and 22 s (100 k-points) on 4 vCPUs (AMD EPYC).", "HSE06 single point with band energies (8 atoms, 75 k-points, bands at 3 k-points): 33 s on 16 vCPUs (AMD EPYC).", "HSE06 single point (8 atoms, 75 k-points): 64 s on 16 vCPUs (AMD EPYC).", "HSE06 single point, 4 runs (cell with vacuum): from 68 s (24 atoms, 9 k-points) to 7.0 min (48 atoms, 6 k-points) on 16 vCPUs (AMD EPYC), summing to 17 min.", "Together these used 23 vCPU-hours.", "These runs were for 6 cuts of its faces together."]}}